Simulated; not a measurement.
{"formula": "Ca4Cu3In", "space_group": "Pmm2", "property": "orbital make-up of the electronic states", "method": {"name": "r²SCAN, with Löwdin's projections of the states", "program": "our DFT code", "known_error": "In our tests on 61 crystals, our DFT code and VASP agreed within 0.05 eV on a centre and 1 point on a share nine times in ten, but another choice of orbitals often changes a share by 10 to 60% of itself, and typically moves a centre by 0.1 eV, or by 0.3 for an early metal's d and 0.7 for a metal's p."}, "notes": ["Our DFT code projects the states on free atoms' orbitals, made orthogonal by Löwdin's method, and our own script averages over energy, so counts and shares are approximate.", "A shell's centre is the mean energy of the middle 80% of its filled states, over all its element's atoms, and its marks are the means around their 10% and 90% points. Its count includes its share of the bonds, so a formally empty shell has one too.", "Energies are from the Fermi level, and states are counted down to −12 eV, or −17 for In 5s and In 5p. A shell may have gaps between its marks, so its centre is a mean and needn't be a level. Weight in a distant band can pull a mark far out, and the centre too.", "Densities of states are of both spins, and are converged to about 5%, except beside narrow peaks and in dips. Those at the Fermi level are averaged over about 0.1 eV, so beside a steep edge they take in its tail.", "The rest of the states lies in shells that aren't named, such as most elements' outer s, or in no orbital, as between the atoms. Most metals' empty p shells aren't projected on, so their neighbours' counts and shares take in part of that weight.", "The empty d shell of Ca is projected on for the shares, and not for the counts.", "The d shell of Ca is wide enough to take in part of the neighbours' states, so its weight at the Fermi level can be too high.", "These states are calculated without spin–orbit coupling, which would split In 5p."], "structure": {"cell": {"a": 4.173, "b": 4.359, "c": 11.207}, "sites": [["Ca", "1a", 0, 0, 0], ["Ca", "1b", 0, 0.5, 0.3123], ["Ca", "1c", 0.5, 0, 0.5173], ["Ca", "1d", 0.5, 0.5, 0.7861], ["Cu", "1a", 0, 0, 0.7058], ["Cu", "1b", 0, 0.5, 0.5993], ["Cu", "1c", 0.5, 0, 0.2284], ["In", "1d", 0.5, 0.5, 0.0911]], "relaxed_in": "r²SCAN", "starting_structure": "a calculated one from the Alexandria database"}, "values": {"filled_shells": {"Cu 3d": {"electrons_per_atom": 9.9, "centre_eV": -2.94, "lower_mark_eV": -3.5, "upper_mark_eV": -2.4}, "In 5s": {"electrons_per_atom": 1.6, "centre_eV": -5.46, "lower_mark_eV": -6.9, "upper_mark_eV": -1.8}, "In 5p": {"electrons_per_atom": 3.2, "centre_eV": -1.72, "lower_mark_eV": -3.7, "upper_mark_eV": -0.3}}, "states_at_the_fermi_level_per_eV_per_atom": 0.61, "mean_states_per_eV_per_atom_in_ranges_from_the_fermi_level": {"−1.5 to 0 eV": 0.46, "−0.3 to 0 eV": 0.61, "0 to 0.3 eV": 0.63, "0 to 1.5 eV": 0.76}, "shares_at_the_fermi_level_percent": {"Ca 3d": 41, "In 5p": 18, "Cu 3d": 4, "In 5s": 1, "the rest": 36}, "states_at_the_fermi_level_per_eV_per_atom_of_its_element": {"Ca 3d": 0.5, "Cu 3d": 0.061, "In 5s": 0.033, "In 5p": 0.9}}, "ground_state": {"method": "r²SCAN", "program": "our DFT code", "energy_above_hull_meV_per_atom": 77, "magnetic_order": "none"}, "notes_on_the_results": {"notes": ["Within 1.5 eV of the Fermi level the density of states, per eV and atom and averaged over about 0.1 eV, is highest (0.99) at the upper end of that range. Within 1.5 eV of the Fermi level it is lowest (0.26) at the lower end of that range."]}, "run_times": {"this_property": ["Our DFT code, r²SCAN single point with density of states, 2 runs (8 atoms, 288 k-points, 1,440-point k-mesh for the density of states): 45 to 49 s each on 16 vCPUs (AMD EPYC).", "Of these, the runs added for the analysis of the shells (methods run: r²SCAN) used 12 vCPU-minutes.", "Of these, the runs added for the analysis of the Fermi level (methods run: r²SCAN) used 13 vCPU-minutes.", "A calculation may also rest on runs that weren't added for it."]}}